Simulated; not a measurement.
{"formula": "Sr2PdAl4Si3", "space_group": "P-4m2", "property": "Bader charges", "method": {"name": "r²SCAN, with Bader's analysis of the density", "program": "our DFT code", "known_error": "In our tests on over 100 crystals, our DFT code's and VASP's mean charges of an element differed by 0.01 e in the median, and by about 0.3 e at most, in perchlorates, where our DFT code's match a calculation with all the electrons."}, "notes": ["Sites are numbered by element in the order of the structure's list, and are given only where an element's atoms differ by 0.05 e or more.", "A Bader charge is not an oxidation state: in a salt it's usually smaller, and in an alloy it also counts how the atoms share the space.", "Our own script averages the atoms' charges, and gives any maximum of the density on a bond between two like atoms of a non-metal or metalloid to those atoms.", "Electrons between the atoms, as in an electride, count as an atom's unless the density has a maximum there."], "values": {"mean_charges_e": {"Sr": 1.34, "Pd": -1.89, "Al": 1.49, "Si": -2.26}, "charges_of_unlike_sites_e": {"Si1": -1.69, "Si2": -2.54}, "mean_basin_volumes_Å3": {"Sr": 18.6, "Pd": 27.8, "Al": 10.1, "Si": 31.8}}, "structure": {"cell": {"a": 4.382, "c": 10.451}, "sites": [["Sr", "2g", 0, 0.5, 0.2439], ["Pd", "1a", 0, 0, 0], ["Al", "1c", 0.5, 0.5, 0.5], ["Al", "1d", 0, 0, 0.5], ["Al", "2g", 0, 0.5, 0.8781], ["Si", "1b", 0.5, 0.5, 0], ["Si", "2g", 0, 0.5, 0.6291]], "relaxed_in": "r²SCAN", "starting_structure": "a calculated one from the Alexandria database"}, "ground_state": {"method": "r²SCAN", "program": "our DFT code", "energy_above_hull_meV_per_atom": 95, "magnetic_order": "none"}, "run_times": {"this_property": ["Our DFT code, r²SCAN single point with Bader charges (10 atoms, 432 k-points): 43 s on 4 vCPUs (Intel Xeon)."]}}